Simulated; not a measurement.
{"formula": "Sc2HfCu4Si4", "space_group": "Immm", "property": "relaxed structure and formation energy", "method": {"name": "r²SCAN", "program": "dft", "known_error": "On alloys and other crystals with few anions or none in our tests, it missed measured formation enthalpies by 0.05 eV per atom and volumes by 1.5% on average. Its competing phases and elements may have used one too. Put on one zero, their energies agreed within 0.13 meV per atom in nine of ten, but about one magnetic run in fifty ended in another state."}, "notes": ["A learned potential took the relaxation's first steps, and DFT finished it. No distortion of lower symmetry was looked for, except any that an order of spins or orbitals brings, so the crystal may be unstable against one.", "The values with spin–orbit coupling rest on a further run, with no atom moved. All the others leave it out.", "The hull is built from a list of measured and predicted phases of these elements, in the same method. Most of those were relaxed by a learned potential and then loosely by DFT, which in a few left the potential's cell as it was.", "In our tests the cohesive energies of 22 transition metals missed by 0.4 eV per atom on average, and a compound carries its elements' errors in proportion.", "The states at the Fermi level are averaged over about 0.1 eV.", "A label such as Si1 counts that element's sites, in the structure's order.", "The formation energy is relative to hcp Sc (ferromagnetic in r²SCAN, unlike the real metal; the moments lower that metal by about 40 meV per Sc atom), hcp Hf, fcc Cu and diamond Si.", "Our list of phases has no other structure of this formula, so none was compared."], "structure": {"cell": {"a": 3.94, "b": 6.346, "c": 12.939}, "sites": [["Sc", "4i", 0, 0, 0.3741], ["Hf", "2b", 0, 0.5, 0.5], ["Cu", "8l", 0, 0.1934, 0.1715], ["Si", "4g", 0, 0.3096, 0], ["Si", "4j", 0.5, 0, 0.216]], "relaxed_in": "r²SCAN", "before_relaxation": {"source": "a calculated one from the Open Quantum Materials Database", "space_group": "Immm", "cell": {"a": 3.937, "b": 6.369, "c": 13}, "sites": [["Sc", "4i", 0, 0, 0.3746], ["Hf", "2b", 0, 0.5, 0.5], ["Cu", "8l", 0, 0.1937, 0.1709], ["Si", "4g", 0, 0.3096, 0], ["Si", "4j", 0.5, 0, 0.2163]]}}, "values": {"formation_energy_eV_per_atom": -0.621, "energy_above_hull_meV_per_atom": 0, "cohesive_energy_eV_per_atom": 5.05, "band_gap_eV": 0.0, "states_at_fermi_level_per_eV_per_atom": 0.26, "unenhanced_sommerfeld_coefficient_mJ_per_K2_per_mol_of_atoms": 0.61, "density_g_per_cm3": 6.52, "volume_Å3_per_atom": 14.71, "magnetic_order": "none", "formation_energy_with_spin_orbit_eV_per_atom": -0.62, "band_gap_with_spin_orbit_eV": 0.0, "states_at_fermi_level_with_spin_orbit_per_eV_per_atom": 0.26, "dimensions_of_bonding": 3, "is_polar": false, "nearest_neighbours_Å": {"Cu–Si": 2.34, "Hf–Si": 2.78, "Sc–Si": 2.83}, "neighbours": {"Sc": "6 Si (4 at 2.83 and 2 at 2.84 Å), 6 Cu (4 at 2.83 and 2 at 2.89 Å), 1 Sc at 3.26 Å and 2 Hf at 3.57 Å [2 more Si at 3.38 Å]", "Hf": "6 Si (4 at 2.78 and 2 at 2.79 Å), 8 Cu at 3.21 Å and 4 Sc at 3.57 Å", "Cu": "4 Si (1 at 2.34, 2 at 2.39 and 1 at 2.43 Å), 3 Cu (1 at 2.46 and 2 at 2.92 Å), 3 Sc (2 at 2.83 and 1 at 2.89 Å) and 2 Hf at 3.21 Å", "Si1": "2 Cu at 2.34 Å, 1 Si at 2.42 Å, 2 Hf at 2.78 Å and 4 Sc at 2.83 Å", "Si2": "6 Cu (4 at 2.39 and 2 at 2.43 Å), 1 Hf at 2.79 Å and 2 Sc at 2.84 Å"}, "shortest_distances_of_other_pairs_Å": {"Hf–Hf": 3.94}, "lowest_mixture_of_other_formulas": [{"formula": "Sc3Cu4Si4", "space_group": "Immm", "share_of_atoms": 0.5, "formation_energy_eV_per_atom": -0.652, "structure_is_from": "the Materials Project"}, {"formula": "HfCuSi", "space_group": "Pnma", "share_of_atoms": 0.273, "formation_energy_eV_per_atom": -0.64, "structure_is_from": "the Materials Project"}, {"formula": "ScCu2Si2", "space_group": "I4/mmm", "share_of_atoms": 0.227, "formation_energy_eV_per_atom": -0.527, "structure_is_from": "the Materials Project"}], "energy_above_that_mixture_meV_per_atom": -1}, "notes_on_the_results": {"notes": ["The relaxed crystal is itself among the listed phases, one from OQMD.", "No lower state came from starting with parallel or opposed spins."]}, "run_times": {"relaxation_and_ground_state": ["The learned potential PET-MAD, first guess at the structure, which DFT may not use (11 atoms): 16 s on 4 vCPUs (AMD EPYC).", "r²SCAN single point, 9 runs (11 atoms): from 9 s (240 k-points, light settings) to 33 s (192 k-points, spin-polarised, light settings) on 4 vCPUs (AMD EPYC), summing to 3.0 min.", "r²SCAN single point, 4 runs (22 atoms, spin-polarised, light settings): from 18 s (96 k-points) to 23 s (144 k-points) on 16 vCPUs (AMD EPYC), summing to 84 s.", "r²SCAN relaxation (11 atoms, 240 k-points, 5 steps): 14 s on 16 vCPUs (AMD EPYC).", "r²SCAN single point with band energies (11 atoms, 288 k-points, bands at 210 k-points): 13 s on 16 vCPUs (AMD EPYC).", "r²SCAN single point with density of states (11 atoms, 135 k-points, 1,080-point k-mesh for the density of states): 10 s on 16 vCPUs (AMD EPYC).", "r²SCAN+SOC single point with density of states (11 atoms, 135 k-points, 1,080-point k-mesh for the density of states): 35 s on 16 vCPUs (AMD EPYC).", "Together these used 55 vCPU-minutes."]}}